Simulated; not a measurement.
{"formula": "PrCrB4", "space_group": "Pbam", "property": "magnetic ground state among collinear orders", "method": {"name": "r²SCAN", "program": "our DFT code", "known_error": "On metals of V to Ni other than oxides and halides in our tests, it told rightly whether a magnet has a net moment or is an antiferromagnet in 82 of 96, made strong magnets' net moments 14% too large on average, and gave moments to 13 of 22 that have no magnetic order. Its competing phases and elements may have used one too. Put on one zero, their energies agreed within 0.13 meV per atom in nine of ten, but about one magnetic run in fifty ended in another state."}, "notes": ["The moments are spins alone, and a site's is that within a sphere whose radius is about 0.4 of its atom's shortest bond.", "A label such as B1 counts that element's sites, in the structure's order.", "Pr is calculated as trivalent, with its 4f electrons held in the core, so their moment and levels are left out. Its PAW file is pslibrary's, regenerated with an added f projector that was set by agreement with VASP.", "r²SCAN can give a metal moments that are too large, or that the real one lacks, and can choose the wrong order."], "caution": "Some of these results are doubtful; see the notes after them.", "structure": {"cell": {"a": 6.087, "b": 11.78, "c": 3.59}, "sites": [["Pr", "4g", 0.1216, 0.1518, 0], ["Cr", "4g", 0.124, 0.4181, 0], ["B", "4h", 0.0249, 0.6874, 0.5], ["B", "4h", 0.1108, 0.5449, 0.5], ["B", "4h", 0.1431, 0.9671, 0.5], ["B", "4h", 0.2242, 0.8178, 0.5]], "relaxed_in": "r²SCAN", "starting_structure": "a calculated one from the Materials Project"}, "values": {"magnetic_order_without_4f_moments": "antiferromagnetic", "kind_of_order_is_decided_in_this_method": true, "net_moment_without_4f_moments_μB_per_formula_unit": 0.0, "site_moments_without_4f_moments_μB": {"Cr": [1.88, -1.88], "B1": [0.04, -0.04], "B3": [0.04, -0.04], "B4": [0.04, -0.04]}, "list_of_orders": [{"order": "the ground state's order (spins opposed in all of the Cr–Cr pairs at 2.38 Å, none at 3.56 Å, all at 4.98 Å and all at 5.03 Å)", "energy_meV_per_magnetic_atom": -254}, {"order": "spins opposed in all of the Cr–Cr pairs at 2.38 Å, none at 3.56 Å, all at 4.98 Å and none at 5.03 Å", "energy_meV_per_magnetic_atom": -194}, {"order": "spins opposed in all of the Cr–Cr pairs at 2.38 Å, none at 3.56 Å, none at 4.98 Å and half at 5.03 Å", "energy_meV_per_magnetic_atom": -192}, {"order": "spins opposed in half of the Cr–Cr pairs at 2.38 Å, none at 3.56 Å, half at 4.98 Å and half at 5.03 Å (0.3 to 1.7 μB on Cr)", "energy_meV_per_magnetic_atom": -119}, {"order": "parallel spins (0.9 μB on Cr)", "energy_meV_per_magnetic_atom": 0}]}, "ground_state": {"method": "r²SCAN", "program": "our DFT code", "energy_above_hull_meV_per_atom": 0}, "notes_on_the_results": {"notes": ["By their coarse meshes of k-points, the list's energies can be several meV off.", "Spins are opposed in all of the Cr–Cr pairs at 2.45 Å. The spins form alternating (010) layers, 1.9 to 4.0 Å apart.", "This is the lowest state found from 20 collinear starts. The list's distances and energies, per Cr, are from rougher runs with fewer k-points, on the structure relaxed from parallel spins. With the two compared states relaxed and with the full k-points, this state lies 272 meV per Cr below parallel spins. The list leaves out further states, from −102 up."]}}